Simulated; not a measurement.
{"material": "amorphous Si₀.₈Ti₀.₂O₂ on monolayer MoSe₂", "family": "amorphous insulators on monolayer channels", "design": {"channel": "MoSe2", "host": "Si", "guest": "Ti", "share": 0.2, "nitrogen": 0}, "what": "one periodic stack of amorphous Si₀.₈Ti₀.₂O₂ and monolayer MoSe₂, with two interfaces", "formula": "Mo12Ti9H8O94Se24Si36", "method": "A stack is periodic, with one perfect trigonal prismatic sheet of 12 formula units between the two faces of a film of the insulator. The film was melted and quenched alone by the learned potential PET-MAD, with every mass set to 25 u, and four hydrogens on each face, which extra anions balance (two H₂O in an oxide). Restraints kept it within 21 Å, the anions apart, and each hydrogen on an anion near its face. That potential, with D3's dispersion, laid the sheet on the film and set the stack's height. Then r²SCAN+rVV10 relaxed its atoms for up to about eight steps at Γ, and r²SCAN at one other k-point lined up the sheet and the film's middle by the potentials at their atoms. The insulator's edges are medians over 6 cells of the glass alone, which PET-MAD quenched and r²SCAN relaxed. They are from PBE0 with 1/ε∞ of exact exchange, in one snapshot of PET-MAD's zero-point and 300 K vibrations. The sheet is cut from the 2H crystal, as r²SCAN+rVV10 relaxes that. Its edges are the free sheet's in HSE06, each moved as spin–orbit coupling moves r²SCAN's. The code is our DFT code, but for the crystal, the spin–orbit shifts and the glass's ε∞, which are VASP's. VASP is version 6.6.1, in our patched build r9 for the channel, and its unpatched build for the permittivity. Stacks and cells of the glass are tested by their structures, with limits of our own, and those that fail are left out of the means. A stack fails if its film flew apart in the melt, if its film is polarised, if it holds a molecule of N₂, or if it partly crystallised. A cell of the glass fails for either of the last two reasons, and also counts as partly crystallised if neighbouring cations' bond-order vectors q₆ overlap by over 0.5 on average. One with a bond between two anions is also run in r²SCAN on 2×2×2 k-points, and fails unless it has a gap of at least 0.5 eV there. Any that fail several tests are counted under only one. The method's own check against measurements was made without these tests. A film counts as polarised if its ions' formal charges, such as −2 for O, add up to a dipole of over 15 e Å, or if its potential varies by over 1 eV with depth. That potential is r²SCAN's at the atoms, less the bulk glass's, averaged over each of six layers 3 Å deep, and without the part that the two surfaces share in the median of this design's films.", "check_against_measurements": {"summary": "This method failed its check, against 20 barriers for holes by photoemission on MoS₂ and WS₂ of one or more layers. A change of insulator was 1.31 eV off (root mean square), where 0.5 was allowed and predicting no change gives 1.28. The values were 1.0 eV off, and the worst, one each of TiO₂ and ZnO, 2.5 eV. Three changes of channel on silica were 0.95 eV off, against 0.57. Six conduction edges by internal photoemission were from 0.4 eV too low to 1.4 eV too high. These figures are from before hydrogen was tethered to the anions in the melt. The channel's gap, which the barrier for electrons subtracts, is unchecked, as are the density, the permittivity and the bonds.", "properties": {}}, "caveats": ["A stack has a gap if r²SCAN gives it over 0.3 eV at its one k-point. The others are averaged in, and the mean is unsound if they are the majority.", "By our own rule, a cell is partly crystallised if its cations' strongest Bragg peak is over half a perfect crystal's. Glassy ones have 0.15 to 0.4 of it, and some lie between.", "The hybrid's gaps of these glasses can miss those of real films by about 2 eV either way. Silica's is 9.9 eV against a measured 8.9 (Afanas'ev and Stesmans, 2000).", "The quick quench leaves defects in some films, such as molecules of water, or silicon with under four anions."], "caution": "Some of these results are doubtful; see the notes after them.", "this_stack": {"electron_barrier_ev": 1.717, "hole_barrier_ev": 4.241, "r2scan_gap_at_one_k_point_ev": 2.004}, "mean_of_all_stacks": {"electron_barrier_ev": 1.491, "hole_barrier_ev": 4.467, "percent_with_a_gap": 100.0}, "stacks_in_the_mean": "12 of 16", "partly_crystallised": false, "strongest_bragg_peak_of_the_cations": 0.184, "closest_pair_across_without_hydrogen": {"atoms": "Se–O", "angstrom": 3.11}, "hydrogens_on_no_anion": 0, "oxygens_with_two_or_more_hydrogens": 0, "silicons_with_under_four_anions": 0, "quench_ps": 13.8, "structure_from_learned_potential": {"lattice_angstrom": [[11.46, 0.0, 0.0], [-5.73, 9.924, 0.0], [0.0, 0.0, 28.019]], "sites_fractional": [["Mo", 0.1596, 0.6768, 0.0582], ["Se", 0.8259, 0.3436, 0.9987], ["Se", 0.8252, 0.3428, 0.1168], ["Mo", 0.3261, 0.0099, 0.0581], ["Se", 0.9936, 0.6773, 0.9995], ["Se", 0.9919, 0.6768, 0.1164], ["Mo", 0.1593, 0.1761, 0.0582], ["Se", 0.8257, 0.842, 0.9986], ["Se", 0.8256, 0.8438, 0.1168], ["Mo", 0.3257, 0.5093, 0.0584], ["Se", 0.9932, 0.1764, 0.9987], ["Se", 0.9913, 0.1756, 0.1168], ["Mo", 0.492, 0.8428, 0.0579], ["Se", 0.1594, 0.5097, 0.9991], ["Se", 0.1582, 0.5094, 0.1171], ["Mo", 0.4919, 0.3419, 0.0585], ["Se", 0.1593, 0.0098, 0.9989], ["Se", 0.1593, 0.0096, 0.1172], ["Mo", 0.6588, 0.6763, 0.0582], ["Se", 0.3258, 0.3427, 0.9993], ["Se", 0.3255, 0.3427, 0.1174], ["Mo", 0.8256, 0.0094, 0.0573], ["Se", 0.492, 0.6757, 0.999], ["Se", 0.4923, 0.6768, 0.1173], ["Mo", 0.6588, 0.1768, 0.0575], ["Se", 0.3254, 0.8432, 0.999], ["Se", 0.326, 0.8433, 0.1171], ["Mo", 0.8254, 0.5094, 0.058], ["Se", 0.4917, 0.1762, 0.9988], ["Se", 0.4927, 0.1756, 0.1172], ["Mo", 0.9928, 0.8438, 0.058], ["Se", 0.6572, 0.5087, 0.9999], ["Se", 0.6591, 0.5097, 0.1173], ["Mo", 0.9919, 0.3427, 0.0579], ["Se", 0.6585, 0.0094, 0.9983], ["Se", 0.6589, 0.0105, 0.1157], ["Ti", 0.9057, 0.4546, 0.3676], ["O", 0.6653, 0.7629, 0.5117], ["O", 0.4638, 0.8898, 0.3839], ["Si", 0.0176, 0.6885, 0.6927], ["Si", 0.1359, 0.8504, 0.3398], ["O", 0.8179, 0.5601, 0.9095], ["O", 0.3404, 0.922, 0.802], ["O", 0.4422, 0.6834, 0.4583], ["O", 0.9148, 0.5498, 0.6669], ["Si", 0.3276, 0.7891, 0.8273], ["O", 0.1811, 0.7687, 0.3033], ["O", 0.571, 0.078, 0.7599], ["O", 0.3339, 0.3939, 0.4554], ["Si", 0.0717, 0.6999, 0.4309], ["O", 0.4707, 0.0872, 0.5444], ["Ti", 0.1938, 0.4583, 0.5455], ["Si", 0.9509, 0.7166, 0.5309], ["O", 0.0613, 0.2722, 0.7195], ["O", 0.6356, 0.9123, 0.3172], ["Si", 0.2037, 0.4198, 0.2704], ["Si", 0.7087, 0.09, 0.4947], ["O", 0.8318, 0.1062, 0.4611], ["O", 0.1527, 0.7321, 0.6608], ["O", 0.9167, 0.3024, 0.3694], ["Si", 0.7472, 0.9693, 0.6529], ["O", 0.9603, 0.8605, 0.543], ["O", 0.6438, 0.182, 0.4763], ["O", 0.1012, 0.1042, 0.5827], ["O", 0.5735, 0.7054, 0.2625], ["O", 0.3246, 0.9635, 0.6215], ["O", 0.0435, 0.3002, 0.551], ["Ti", 0.9659, 0.0763, 0.4434], ["Si", 0.5338, 0.779, 0.5018], ["O", 0.3016, 0.3442, 0.5473], ["O", 0.7787, 0.7302, 0.3577], ["O", 0.0556, 0.6408, 0.2252], ["Si", 0.8355, 0.6112, 0.8547], ["O", 0.0221, 0.379, 0.6439], ["Ti", 0.2937, 0.524, 0.4382], ["O", 0.5384, 0.4992, 0.5143], ["Si", 0.9275, 0.8249, 0.2712], ["O", 0.174, 0.6664, 0.8252], ["O", 0.5054, 0.5573, 0.778], ["O", 0.9865, 0.8414, 0.2175], ["O", 0.2608, 0.5043, 0.6942], ["O", 0.6464, 0.8706, 0.6115], ["Si", 0.3479, 0.9121, 0.4077], ["O", 0.9719, 0.8011, 0.6905], ["O", 0.6715, 0.8092, 0.8058], ["Si", 0.5526, 0.8275, 0.3638], ["O", 0.2753, 0.9565, 0.3666], ["O", 0.3952, 0.7848, 0.6369], ["O", 0.8329, 0.8926, 0.2717], ["O", 0.5841, 0.5238, 0.3166], ["Si", 0.9601, 0.2918, 0.7549], ["O", 0.7636, 0.1284, 0.5481], ["Si", 0.3097, 0.8477, 0.6574], ["O", 0.8426, 0.6624, 0.2831], ["O", 0.9154, 0.5514, 0.8255], ["O", 0.2352, 0.7652, 0.4291], ["O", 0.5836, 0.935, 0.4922], ["Si", 0.6686, 0.1446, 0.7135], ["O", 0.2215, 0.9982, 0.5395], ["O", 0.6898, 0.555, 0.83], ["Si", 0.4931, 0.5901, 0.3028], ["O", 0.7626, 0.4804, 0.3559], ["O", 0.6594, 0.8404, 0.404], ["O", 0.3562, 0.9078, 0.71], ["O", 0.1228, 0.277, 0.8673], ["O", 0.3733, 0.8321, 0.8823], ["Ti", 0.9939, 0.5264, 0.6119], ["O", 0.9009, 0.7732, 0.8544], ["O", 0.0547, 0.1857, 0.3934], ["O", 0.0991, 0.3119, 0.3084], ["O", 0.3566, 0.1963, 0.602], ["O", 0.2066, 0.5626, 0.267], ["Si", 0.4879, 0.1359, 0.4887], ["O", 0.8197, 0.2521, 0.7295], ["Si", 0.5317, 0.7147, 0.7769], ["O", 0.1856, 0.455, 0.3853], ["O", 0.6989, 0.6429, 0.4411], ["O", 0.4586, 0.4076, 0.6888], ["O", 0.605, 0.2232, 0.6836], ["O", 0.036, 0.7572, 0.3826], ["Si", 0.9627, 0.1843, 0.8556], ["Ti", 0.4374, 0.5578, 0.6886], ["Si", 0.7427, 0.5935, 0.3289], ["O", 0.8837, 0.2321, 0.892], ["Ti", 0.5038, 0.2869, 0.7124], ["Ti", 0.8479, 0.8807, 0.824], ["O", 0.6679, 0.9541, 0.2261], ["O", 0.6149, 0.3993, 0.7575], ["Si", 0.1099, 0.624, 0.2774], ["Si", 0.6419, 0.5438, 0.7754], ["O", 0.0279, 0.7372, 0.48], ["O", 0.6627, 0.0203, 0.6847], ["Si", 0.2416, 0.2382, 0.5947], ["O", 0.4392, 0.2481, 0.4884], ["O", 0.7484, 0.6654, 0.7403], ["O", 0.3567, 0.4634, 0.2839], ["O", 0.9306, 0.1949, 0.8002], ["O", 0.9908, 0.5392, 0.422], ["Si", 0.8581, 0.8163, 0.7193], ["O", 0.5242, 0.7257, 0.7195], ["O", 0.9055, 0.0245, 0.8632], ["Si", 0.3448, 0.0594, 0.5777], ["O", 0.4434, 0.7242, 0.5506], ["Si", 0.6755, 0.6305, 0.4984], ["O", 0.0525, 0.9039, 0.3092], ["Si", 0.7587, 0.7784, 0.4089], ["O", 0.8981, 0.9015, 0.4283], ["Si", 0.4082, 0.0105, 0.7546], ["Si", 0.1351, 0.3655, 0.673], ["O", 0.1624, 0.3497, 0.2179], ["Si", 0.064, 0.3125, 0.3646], ["O", 0.0046, 0.6617, 0.5722], ["O", 0.0317, 0.446, 0.7735], ["Si", 0.4042, 0.3644, 0.5], ["Si", 0.0857, 0.0094, 0.5375], ["O", 0.8712, 0.1027, 0.6308], ["O", 0.7914, 0.6155, 0.5239], ["O", 0.1831, 0.508, 0.4849], ["O", 0.8595, 0.3809, 0.5851], ["Ti", 0.8956, 0.2399, 0.5892], ["O", 0.7961, 0.8827, 0.6847], ["O", 0.4165, 0.7322, 0.8024], ["O", 0.0487, 0.6758, 0.748], ["O", 0.3777, 0.1331, 0.744], ["O", 0.1682, 0.5593, 0.5837], ["O", 0.9937, 0.5219, 0.313], ["O", 0.925, 0.9134, 0.766], ["O", 0.4768, 0.6112, 0.6271], ["Si", 0.0431, 0.5839, 0.7922], ["O", 0.0804, 0.0881, 0.4904], ["Si", 0.6802, 0.8665, 0.269], ["O", 0.3977, 0.023, 0.4494], ["O", 0.4662, 0.667, 0.348], ["O", 0.2128, 0.3121, 0.6374], ["Si", 0.4925, 0.7509, 0.6063], ["H", 0.0189, 0.779, 0.2113], ["H", 0.7114, 0.9577, 0.1964], ["H", 0.0616, 0.586, 0.2003], ["H", 0.1174, 0.2529, 0.2178], ["H", 0.9277, 0.3278, 0.8972], ["H", 0.7632, 0.4648, 0.9147], ["H", 0.3735, 0.7647, 0.9026], ["H", 0.1847, 0.279, 0.8438]]}, "structure_after_r2scan": {"lattice_angstrom": [[11.46, 0.0, 0.0], [-5.73, 9.924, 0.0], [0.0, 0.0, 28.019]], "sites_fractional": [["Mo", 0.1279, 0.6987, 0.0552], ["Se", 0.794, 0.3639, 0.9968], ["Se", 0.7945, 0.3652, 0.1146], ["Mo", 0.2945, 0.0317, 0.0554], ["Se", 0.9617, 0.7, 0.9961], ["Se", 0.9611, 0.6983, 0.1143], ["Mo", 0.1291, 0.1986, 0.0554], ["Se", 0.7948, 0.8652, 0.9961], ["Se", 0.7943, 0.8648, 0.1148], ["Mo", 0.2948, 0.5316, 0.0553], ["Se", 0.9616, 0.1975, 0.9966], ["Se", 0.9615, 0.1978, 0.1148], ["Mo", 0.4609, 0.8649, 0.0552], ["Se", 0.1276, 0.5315, 0.996], ["Se", 0.1281, 0.5318, 0.1145], ["Mo", 0.4622, 0.3656, 0.0552], ["Se", 0.1282, 0.0318, 0.9959], ["Se", 0.1286, 0.0322, 0.1149], ["Mo", 0.6279, 0.6982, 0.0553], ["Se", 0.2954, 0.3652, 0.9958], ["Se", 0.2963, 0.3657, 0.1144], ["Mo", 0.7939, 0.0312, 0.0554], ["Se", 0.4612, 0.6983, 0.9959], ["Se", 0.4613, 0.6984, 0.1146], ["Mo", 0.6275, 0.1976, 0.0554], ["Se", 0.2942, 0.8653, 0.9959], ["Se", 0.2944, 0.8648, 0.1147], ["Mo", 0.7949, 0.5322, 0.0551], ["Se", 0.4613, 0.1981, 0.996], ["Se", 0.4613, 0.1985, 0.1146], ["Mo", 0.9618, 0.866, 0.0556], ["Se", 0.6287, 0.5321, 0.9957], ["Se", 0.6285, 0.5321, 0.1147], ["Mo", 0.9614, 0.3646, 0.0556], ["Se", 0.6277, 0.0314, 0.9958], ["Se", 0.6268, 0.0314, 0.1145], ["Ti", 0.9141, 0.4517, 0.3679], ["O", 0.6718, 0.763, 0.5126], ["O", 0.4689, 0.8855, 0.3821], ["Si", 0.0398, 0.6937, 0.6919], ["Si", 0.143, 0.8494, 0.3395], ["O", 0.8439, 0.5321, 0.9034], ["O", 0.3504, 0.9162, 0.8036], ["O", 0.4472, 0.6799, 0.4599], ["O", 0.9403, 0.5515, 0.667], ["Si", 0.3345, 0.7802, 0.8278], ["O", 0.1869, 0.7671, 0.3031], ["O", 0.5827, 0.0788, 0.7625], ["O", 0.3383, 0.3899, 0.4557], ["Si", 0.08, 0.6988, 0.4304], ["O", 0.4863, 0.0918, 0.5418], ["Ti", 0.1914, 0.4409, 0.5456], ["Si", 0.9551, 0.7074, 0.5303], ["O", 0.0694, 0.2683, 0.7208], ["O", 0.6422, 0.9085, 0.3155], ["Si", 0.2115, 0.4181, 0.2715], ["Si", 0.7192, 0.0888, 0.4942], ["O", 0.8481, 0.1068, 0.4635], ["O", 0.168, 0.7608, 0.656], ["O", 0.9242, 0.2981, 0.3704], ["Si", 0.7545, 0.9605, 0.657], ["O", 0.9712, 0.8519, 0.5458], ["O", 0.6597, 0.1851, 0.4748], ["O", 0.1115, 0.0962, 0.5837], ["O", 0.5811, 0.7005, 0.2615], ["O", 0.3719, 0.9776, 0.6222], ["O", 0.0416, 0.2832, 0.5504], ["Ti", 0.9797, 0.0732, 0.4454], ["Si", 0.5413, 0.7809, 0.5019], ["O", 0.3056, 0.3354, 0.547], ["O", 0.786, 0.7276, 0.3582], ["O", 0.0651, 0.6362, 0.2251], ["Si", 0.8423, 0.6038, 0.8539], ["O", 0.0274, 0.3664, 0.6431], ["Ti", 0.299, 0.521, 0.4394], ["O", 0.5412, 0.4995, 0.5153], ["Si", 0.9356, 0.8223, 0.2711], ["O", 0.1775, 0.6636, 0.8289], ["O", 0.505, 0.5433, 0.7825], ["O", 0.9963, 0.8396, 0.2179], ["O", 0.2662, 0.4982, 0.6927], ["O", 0.6534, 0.8609, 0.6161], ["Si", 0.3567, 0.9122, 0.4066], ["O", 0.9748, 0.7899, 0.6964], ["O", 0.6668, 0.7971, 0.807], ["Si", 0.5591, 0.8244, 0.3621], ["O", 0.2821, 0.956, 0.3663], ["O", 0.3983, 0.7697, 0.6399], ["O", 0.8397, 0.8884, 0.2715], ["O", 0.5932, 0.5211, 0.3165], ["Si", 0.9695, 0.2885, 0.757], ["O", 0.764, 0.1177, 0.5491], ["Si", 0.3296, 0.8531, 0.658], ["O", 0.8525, 0.6602, 0.2839], ["O", 0.9229, 0.5738, 0.8129], ["O", 0.2441, 0.7679, 0.4299], ["O", 0.5933, 0.9356, 0.4886], ["Si", 0.6791, 0.1429, 0.7157], ["O", 0.2329, 0.9859, 0.5436], ["O", 0.6905, 0.5425, 0.8336], ["Si", 0.5013, 0.586, 0.3019], ["O", 0.7715, 0.4792, 0.3574], ["O", 0.6651, 0.8389, 0.403], ["O", 0.3749, 0.9046, 0.7114], ["O", 0.1092, 0.2626, 0.8758], ["O", 0.3945, 0.8224, 0.8812], ["Ti", 0.9989, 0.5134, 0.6107], ["O", 0.8905, 0.7621, 0.8617], ["O", 0.0661, 0.1846, 0.3955], ["O", 0.1084, 0.3092, 0.3098], ["O", 0.3689, 0.1937, 0.6016], ["O", 0.2187, 0.5632, 0.2707], ["Si", 0.503, 0.1397, 0.4864], ["O", 0.8307, 0.2515, 0.7304], ["Si", 0.53, 0.6982, 0.7771], ["O", 0.1922, 0.4537, 0.3864], ["O", 0.7005, 0.6409, 0.4414], ["O", 0.465, 0.3994, 0.6887], ["O", 0.6144, 0.2196, 0.6853], ["O", 0.0435, 0.7555, 0.3824], ["Si", 0.9538, 0.1782, 0.8576], ["Ti", 0.4417, 0.5469, 0.6847], ["Si", 0.7516, 0.5911, 0.3294], ["O", 0.875, 0.2455, 0.884], ["Ti", 0.5096, 0.2792, 0.7139], ["Ti", 0.8404, 0.8694, 0.8292], ["O", 0.6762, 0.9482, 0.224], ["O", 0.6153, 0.3876, 0.7604], ["Si", 0.1182, 0.6217, 0.2775], ["Si", 0.6417, 0.5317, 0.7792], ["O", 0.0317, 0.7338, 0.4791], ["O", 0.6727, 0.0168, 0.6877], ["Si", 0.2511, 0.2313, 0.595], ["O", 0.4524, 0.2508, 0.4869], ["O", 0.748, 0.6526, 0.7437], ["O", 0.3647, 0.4583, 0.2835], ["O", 0.9367, 0.1863, 0.8007], ["O", 0.0036, 0.5381, 0.4218], ["Si", 0.8605, 0.8044, 0.7249], ["O", 0.5313, 0.7062, 0.719], ["O", 0.8913, 0.0166, 0.8663], ["Si", 0.3648, 0.0596, 0.5779], ["O", 0.4556, 0.7387, 0.5514], ["Si", 0.6793, 0.6294, 0.4987], ["O", 0.0591, 0.9033, 0.3096], ["Si", 0.7636, 0.7764, 0.4088], ["O", 0.9029, 0.8981, 0.4293], ["Si", 0.4193, 0.0055, 0.7566], ["Si", 0.1411, 0.3572, 0.6734], ["O", 0.164, 0.3528, 0.2188], ["Si", 0.0719, 0.3094, 0.3659], ["O", 0.0065, 0.6432, 0.5692], ["O", 0.0384, 0.4407, 0.7772], ["Si", 0.4113, 0.3623, 0.4998], ["Si", 0.0983, 0.9994, 0.5393], ["O", 0.8776, 0.0911, 0.6324], ["O", 0.7947, 0.6119, 0.5235], ["O", 0.1858, 0.4986, 0.4858], ["O", 0.858, 0.3654, 0.5881], ["Ti", 0.8962, 0.2254, 0.5908], ["O", 0.8036, 0.8763, 0.69], ["O", 0.4099, 0.7167, 0.7974], ["O", 0.0939, 0.6776, 0.7432], ["O", 0.3837, 0.1241, 0.7446], ["O", 0.1746, 0.5476, 0.5841], ["O", 0.0016, 0.5199, 0.3135], ["O", 0.9248, 0.8978, 0.7725], ["O", 0.4793, 0.6002, 0.6228], ["Si", 0.0579, 0.5862, 0.7905], ["O", 0.0953, 0.0766, 0.4913], ["Si", 0.6872, 0.8619, 0.2673], ["O", 0.4124, 0.0269, 0.4473], ["O", 0.474, 0.6634, 0.347], ["O", 0.2208, 0.3046, 0.6376], ["Si", 0.4993, 0.7462, 0.6071], ["H", 0.0277, 0.777, 0.2109], ["H", 0.7236, 0.9549, 0.1949], ["H", 0.0743, 0.585, 0.1994], ["H", 0.1153, 0.2563, 0.2163], ["H", 0.9005, 0.2694, 0.917], ["H", 0.8338, 0.4433, 0.9005], ["H", 0.3896, 0.7545, 0.9025], ["H", 0.1666, 0.2246, 0.8705]]}, "definitions": "The barrier for holes is the channel's valence edge less the insulator's, and that for electrons is the insulator's conduction edge less the channel's. By our own rule, the glass's valence edge passes over one filled level for every 20 anions, which in oxides usually puts it 0.2 to 0.7 eV under the highest, and with nitrogen can put it further. Its conduction edge passes over up to as many empty levels that are spread over fewer than ten atoms.", "notes_on_the_results": {"caveats": ["The barriers rest on the dipoles of the film's faces, which the potential and the assumed amount of hydrogen set, and the standard errors leave that out. The potential feels no long-range field, and nothing keeps a film unpolarised. So a stack's barriers are for the film's middle, between faces whose own can differ by up to 1 eV in the stacks that count. An insulator that is grown on a sheet may meet it quite differently, and its screening of the sheet's gap isn't included."]}, "run_times": ["r²SCAN and HSE06 on the channel in our DFT code, 2 runs (3 to 12 atoms): 10 to 58 s each on 16 vCPUs (AMD EPYC).", "melt, quench and vibrations of the glass with PET-MAD, 6 runs (120 atoms): 1,881 to 2,859 s each on 4 vCPUs (AMD EPYC).", "r²SCAN relaxation of the glass in our DFT code, 6 runs (120 atoms): 203 to 392 s each on 16 vCPUs (AMD EPYC).", "levels of the glass in our DFT code, once with HSE06 and twice with dielectric-dependent PBE0, 6 runs (120 atoms): 291 to 526 s each on 16 vCPUs (AMD EPYC, Intel Xeon).", "melt and quench of the film with PET-MAD, 16 runs (147 atoms): 1,664 to 4,268 s each on 4 vCPUs (AMD EPYC).", "relaxation of the sheet on the film with PET-MAD and D3, 16 runs (183 atoms): 338 to 1,310 s each on 4 vCPUs (AMD EPYC).", "r²SCAN+rVV10 relaxation of the stack in our DFT code, 16 runs (183 atoms): 90 to 190 s each on 16 vCPUs (AMD EPYC, Intel Xeon)."]}